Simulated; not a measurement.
{"formula": "CdIn4P4Se", "space_group": "R3m", "property": "point defect", "of": {"defect": "Se vacancy"}, "method": {"name": "r²SCAN+rVV10 supercell at one k-point, searched from several starting structures in PBEsol, corrected for its size, and set against HSE06's band edges", "program": "VASP 6.6.1, with our DFT code for the band edges and the permittivity, and pydefect 0.10.1 for the correction", "known_error": "Seven anion vacancies' levels were 0.6 eV from measured ones on average; formation energies were 0.5 eV off for Schottky and Frenkel pairs, nearly all in halides, and a like calculation of neutral oxygen vacancies was 0.8 eV off."}, "notes": ["Charges from +2 to −2 were calculated, in a supercell of 70 atoms whose images lie 11.1 Å apart. There, at one mean-value k-point, away from Γ, VASP relaxed 13 defect structures with PBEsol, and then, with r²SCAN+rVV10, the best at each charge that the defect held. A relaxation stops, often at its first step in the second functional, once it is predicted to gain under 4 meV more in the first or 8 meV in the second, and that gain is counted. One that runs out of steps may have up to 50 meV left. The size correction (after Kumagai and Oba) uses a static permittivity of 12.1 to 12.2 by axis."], "caution": "Some of these results are doubtful; see the notes after them.", "values": {"host_band_gap_eV": 1.25, "stable_charges": [2, 0], "transition_levels": [{"charges": "+2/0", "above_valence_band_eV": 0.28, "below_conduction_band_eV": 0.97}], "formation_energy_with_fermi_level_at_valence_band_top_eV": {"+2": 0.72, "+1": 1.23, "0": 1.29, "-1": 2.57, "-2": 4.06}, "formation_energy_with_fermi_level_in_mid_gap_eV": 1.29, "growth_for_these_energies": {"favours_the_defect": "most", "chemical_potentials_from_elements_at_0_K_eV": {"Se": -1.45}, "in_equilibrium_with": ["the phases into which the crystal would decompose, in its place", "elemental Cd", "solid CdSe from the Materials Project"]}, "opposite_growth": {"chemical_potentials_from_elements_at_0_K_eV": {"Se": -0.71}, "in_equilibrium_with": ["the phases into which the crystal would decompose, in its place", "elemental P", "solid CdSe from the Materials Project", "solid InP from the Materials Project", "solid CdIn₂Se₄ from the Materials Project"], "adds_to_formation_energy_eV": 0.74}, "capture_of_a_carrier": {"charge_before": 2, "captures": "electron", "zero_phonon_line_eV": 0.75, "relaxation_energy_eV": 0.72, "mean_phonon_energy_meV": 12, "huang_rhys_factor": 58.6, "classical_barrier_to_nonradiative_capture_eV": 0.0, "emission_peak_if_radiative_eV": null, "emission_width_at_300_K_eV": null}}, "structure": {"cell": {"a": 4.178, "c": 51.618}, "sites": [["Cd", "3a", 0, 0, 0], ["In", "3a", 0, 0, 0.1957], ["In", "3a", 0, 0, 0.3977], ["In", "3a", 0, 0, 0.5945], ["In", "3a", 0, 0, 0.7967], ["P", "3a", 0, 0, 0.0484], ["P", "3a", 0, 0, 0.2455], ["P", "3a", 0, 0, 0.4475], ["P", "3a", 0, 0, 0.8464], ["Se", "3a", 0, 0, 0.645]], "relaxed_in": "r²SCAN+rVV10", "starting_structure": "a calculated one, made by putting other elements into a structure from the Materials Project or the Crystallography Open Database and relaxing it with the learned potential PET-OMat"}, "ground_state": {"method": "r²SCAN+rVV10", "program": "our DFT code", "energy_above_hull_meV_per_atom": 11, "magnetic_order": "none"}, "notes_on_the_results": {"notes": ["Aligned by the mean electrostatic potential, HSE06's valence-band top lies 0.22 eV below r²SCAN+rVV10's, and its conduction-band bottom 0.13 eV above r²SCAN+rVV10's, whose gap is 0.89 eV with the supercell's settings. Unless it is said below, a deep level stays put while those edges move, so its depth changes by that edge's shift.", "The level (+2/0) takes more than one electron at once (negative U), and there the charge +1 lies 0.22 eV higher. No negative state was found to be stable in the gap (though the crossing (0/−1) lies only 0.03 eV inside the conduction band).", "At a charge of +2, its nearest In (at first 2.61 Å away) moves about 0.45 Å outwards, and its 3 nearest Cd (at first 2.66 Å away) move about 0.45 Å outwards. At a charge of 0, its nearest In (at first 2.61 Å away) moves about 0.65 Å inwards, and its 3 nearest Cd (at first 2.66 Å away) move by up to 0.2 Å outwards and 0.6 Å inwards.", "At a charge of −2 it or the atoms near it can rearrange, but the best such structure that was found misses being stable by 0.27 eV where it comes nearest: its nearest In (at first 2.61 Å away) moves about 0.5 Å inwards, and its 3 nearest Cd (at first 2.66 Å away) move by 0.5 to 0.9 Å inwards.", "These energies put the crystal 11 meV per atom above its competing phases of other formulas, which is within the functional's error, so it is taken as level with them, which narrows the chemical potentials' range or fixes them.", "At a charge of +2 the defect can capture an electron from the conduction-band bottom, which frees 0.75 eV. The atoms then move, by 8.8 amu^½ Å in mass-weighted distance, and give 0.72 eV to phonons, so the emission peaks at 0.02 eV. Of that relaxation, 0.03 eV is the correction for the cell's size, mostly for the ions' polarisation beyond it. The motion and its forces are only those within the cell. By the forces that set off that motion, the phonons' mean energy is 12 meV, and so the Huang–Rhys factor is 59. That makes the band 0.22 eV wide at half its height in the cold, and 0.46 eV at 300 K. The two states' parabolas cross 0.00 eV up, which is the classical barrier to capture without light. Any error in HSE06's gap passes into these energies. This capture is at the level (+2/+1), 0.50 eV above the valence-band top and 0.75 eV below the conduction-band bottom. That isn't among the levels above, since the state at a charge of +1 misses being stable by 0.22 eV where it comes nearest. In that state, with one unpaired electron and 45% of the atoms' spin on one In, its nearest In (at first 2.61 Å away) moves about 0.3 Å inwards, and its 3 nearest Cd (at first 2.66 Å away) move about 0.3 Å outwards. Stiff modes rule the phonons' mean energy, so the Huang–Rhys factor is a lower bound. By these energies so much of what the capture frees goes to phonons that it would hardly give light, so its peak and width are only for information. In our tests in GaN, this method's emission peaks were 0.15 to 0.9 eV too low.", "That near the valence-band top, and at so high a charge, (+2/0) may not lie in the gap at all, given the error of the correction for the cell's size. Not every starting structure settled in the search for a distortion that traps an electron at a charge of +2, so a lower state at a charge of +1 may have been missed.", "These further numbers aren't settled. At a charge of +1 the search for a trapped electron found one that is bound by 0.69 eV, but its level reached the gap's other edge, where this method can't follow it. The distortion that traps the electron costs 0.54 eV, so that its light would peak at 0.02 eV.", "The remaining notes are on the crystal's structure and ground state.", "At its size, the gap in r²SCAN+rVV10 is typically 20 to 40% too narrow, by our tests, and can be under half the real one."]}, "run_times": {"this_property": ["Our DFT code, r²SCAN single point, 2 runs (10 atoms): 10 s (49 k-points) and 15 s (196 k-points) on 4 vCPUs.", "Our DFT code, r²SCAN single point with band energies, 2 runs (10 atoms, 121 k-points): 14 s (bands at 3 k-points) and 24 s (bands at 72 k-points) on 4 vCPUs (AMD EPYC).", "Our DFT code, HSE06 single point with band energies (10 atoms, 100 k-points, bands at 1 k-point): 2.1 min on 16 vCPUs (AMD EPYC).", "Our DFT code, r²SCAN single point with band energies (10 atoms, 100 k-points, bands at 4 k-points): 13 s on 4 vCPUs (AMD EPYC).", "Our DFT code, r²SCAN DFPT Γ-point phonons, permittivity and Born charges with their ground state (10 atoms, 121 k-points, 484-point k-mesh for the density and further k-points of its own for the field's response): 2.1 min on 16 vCPUs (AMD EPYC).", "pydefect, finite-size charge corrections, 19 runs: 2 to 5 s each on 4 vCPUs, summing to 54 s.", "Its runs, timed or not, include those on the perfect crystal, and any on an element, but not those behind its hull of competing phases."]}}